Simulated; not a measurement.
{"formula": "Mn7ZnN2", "space_group": "P4/mmm", "property": "surface energy and work function", "of": {"face": "(1 0 1)", "terminations": ["MnZn, with Mn2N at 0.88 Å beneath it as cut", "Mn2N, with 2 Mn at 0.88 Å beneath it as cut"]}, "method": {"name": "r²SCAN on a slab", "program": "dft", "known_error": "In our r²SCAN tests on four faces of Fe and Ni, work functions were 0.25 to 1.0 eV too low, and Fe's mean surface energy matched measurement; other magnets' are untested."}, "notes": ["The slab was started in the crystal's magnetic order, and no other was tried at the face.", "The surface stress is rough: in our test on one face of a metal, it went from 0.8 to 1.9 N/m with the mesh and the thickness.", "The moments are sizes, for each element's outermost atoms, however deep those lie. Each is within a sphere whose radius is about 0.4 of its atom's shortest bond, so a change in that bond at the face changes the value by that alone.", "The slab's two sides differ, so its energy and stress are their means, and any pair of numbers is in the order of the terminations.", "The slab is bare and stoichiometric. A learned potential (PET-OMat) chose its cut and starting positions, from which r²SCAN relaxed it, with its middle held. A reconstruction may have been missed, and no other thickness was tried.", "The remaining notes are on the crystal's structure and ground state.", "r²SCAN can give a metal moments that are too large, or that the real one lacks, and can choose the wrong order.", "r²SCAN's large moments on Mn made several metals' volumes over 5% too large in our tests."], "structure": {"cell": {"a": 3.967, "c": 7.715}, "sites": [["Mn", "1a", 0, 0, 0], ["Mn", "1b", 0, 0, 0.5], ["Mn", "1c", 0.5, 0.5, 0], ["Mn", "4i", 0, 0.5, 0.2371], ["Zn", "1d", 0.5, 0.5, 0.5], ["N", "2g", 0, 0, 0.2471]], "relaxed_in": "r²SCAN", "starting_structure": "a calculated one, made by putting other elements into a structure from the Materials Project or the Crystallography Open Database and relaxing it with the learned potential PET-OMat", "slab": {"atoms": 30, "thickness_A": 10.6, "surface_cell": {"a": 3.97, "b": 8.68, "gamma": 90.0}}}, "values": {"mean_surface_energy_J_per_m2": 1.73, "work_function_eV": [3.89, 4.06], "mean_tensile_surface_stress_averaged_over_directions_N_per_m": 1.1, "outer_atoms_move_out_from_slab_middle_A": [{"Mn": 0.03, "Zn": -0.27}, {"Mn": 0.09, "N": -0.01}], "moment_within_spheres_of_topmost_atoms_μB": [{"Mn": 3.48}, {"Mn": 3.55}], "their_moment_within_spheres_in_the_crystal_μB": [{"Mn": 1.34}, {"Mn": 3.08}]}, "ground_state": {"method": "r²SCAN", "program": "dft", "energy_above_hull_meV_per_atom": 0, "magnetic_order": "ferrimagnetic"}, "notes_on_the_results": {"notes": ["The cut breaks 40.7 Mn–Mn (2.70 to 2.84 Å), 17.4 Mn–Zn (2.80 to 2.84 Å) and 8.7 Mn–N (1.91 to 1.98 Å) bonds per nm², for the two new faces together.", "Another cut of this face gives 1.74 J/m², as the mean of its two sides.", "Another cut of this face gives 1.78 J/m²."]}, "run_times": {"this_property": ["The learned potential PET-OMat, first guess at the structure, which DFT may not use (10 atoms): 8 s on 4 vCPUs (Intel Xeon).", "The learned potential PET-OMat, screening and relaxations of candidate slabs, 3 runs (at most 96 atoms): from 29 s (1 face) to 3.1 min (12 faces) on 16 vCPUs (AMD EPYC), summing to 4.6 min.", "r²SCAN relaxation in a fixed cell (20 atoms, 100 k-points, spin-polarised, cell with vacuum, 5 steps): 5 s on one H100 GPU.", "r²SCAN relaxation in a fixed cell, 4 runs (spin-polarised, cell with vacuum, 6 steps): from 1.7 min (30 atoms, 50 k-points) to 6.8 min (60 atoms, 25 k-points) on 16 vCPUs (Intel Xeon), summing to 14 min.", "r²SCAN single point, 4 runs (spin-polarised): from 63 s (10 atoms, 1,764 k-points) to 5.2 min (30 atoms, 98 k-points, cell with vacuum) on 4 vCPUs (Intel Xeon), summing to 14 min.", "r²SCAN single point, 5 runs (spin-polarised): from 83 s (10 atoms, 1,862 k-points) to 5.5 min (60 atoms, 49 k-points, cell with vacuum) on 16 vCPUs (Intel Xeon), summing to 14 min.", "Together these used 9.5 vCPU-hours and 5 s of an H100.", "These runs were for 5 cuts of its faces together."]}}